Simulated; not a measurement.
{"formula": "CaYCuTeSe2", "space_group": "Cmcm", "property": "band gap under pressure", "method": {"name": "r²SCAN+rVV10, from cells of slightly less and more volume with the shape and atoms relaxed, at 0 K", "program": "dft", "known_error": "In our tests of r²SCAN on nine mostly stiff crystals without moments, the gap's dE/d ln V was on average 1.0 eV from the measured one and its dE/dP 7 meV per GPa, though a soft crystal's error per GPa can be many times that."}, "notes": ["The slopes leave out spin–orbit coupling, which can change them.", "The remaining notes are on the crystal's structure and ground state.", "r²SCAN+rVV10 puts Cu's and Ag's filled d levels too high, so such a compound's gap is typically 0.6 to 1.1 eV too narrow, and can close."], "caution": "Some of these results are doubtful; see the notes after them.", "structure": {"cell": {"a": 4.034, "b": 13.549, "c": 11.07}, "sites": [["Ca", "4c", 0, 0.2187, 0.25], ["Y", "4a", 0, 0, 0], ["Cu", "4c", 0, 0.5242, 0.25], ["Te", "4c", 0, 0.9013, 0.25], ["Se", "8f", 0, 0.3648, 0.5766]], "relaxed_in": "r²SCAN+rVV10", "starting_structure": "a calculated one from the Open Quantum Materials Database"}, "values": {"gap_slope_with_pressure_meV_per_GPa": 5.3, "gap_slope_with_log_volume_eV": -0.24, "least_direct_gap_slope_with_log_volume_eV": -0.24, "hydrostatic_bulk_modulus_GPa": 46.0}, "ground_state": {"method": "r²SCAN+rVV10", "program": "dft", "energy_above_hull_meV_per_atom": 41, "band_gap_eV": 0.99, "band_gap_with_spin_orbit_eV": 0.92, "magnetic_order": "none"}, "notes_on_the_results": {"notes": ["With 2% less and more volume (steps of 0.02 in ln V), and the shape and atoms relaxed, the pressure changes by +0.97 and −0.87 GPa, which is a bulk modulus of 46.0 GPa. Each 1% of volume changes a by 0.23%, b by 0.43% and c by 0.34%.", "The r²SCAN+rVV10 gap changes by +4 meV when squeezed and by −6 meV when stretched, so dE/d ln V is −0.24 eV and dE/dP is 5.3 meV per GPa.", "The gap stays direct, so the least direct gap has nearly the same slope.", "In this method a strain lowers the structure's energy, so it is mechanically unstable, and these results are for it with its symmetry kept.", "A slope of under 1 eV in the volume is within the method's error, so even its sign is unsure."]}, "run_times": {"this_property": ["r²SCAN+rVV10 relaxation in a fixed cell, 6 runs (12 atoms, 144 k-points): from 8 s (2 steps) to 39 s (5 steps) on 16 vCPUs, summing to 88 s.", "r²SCAN+rVV10 single point with band energies, 3 runs (12 atoms, bands at 31 k-points): from 5 s to 15 s (both of those: 96 k-points) on 16 vCPUs, summing to 33 s.", "Together these used 32 vCPU-minutes."]}}